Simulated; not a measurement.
{"formula": "Li2(OH)I", "space_group": "Pnma", "property": "elastic stiffness", "method": {"name": "r²SCAN, from the stresses under strains of about 1% with the atoms relaxed, at 0 K", "program": "dft", "known_error": "In our tests of r²SCAN on semiconductors and insulators without moments, the bulk modulus was typically 6% from the measured one (167 crystals), and the shear modulus 4%, mostly too high (57)."}, "notes": ["The constants are the independent ones, in Voigt's notation, with x along a and y in the plane of a and b.", "The first three moduli are a polycrystal's, as Hill's means of Reuss's and Voigt's bounds, and they give the sound speeds and the Debye temperature. The hydrostatic bulk modulus is a single crystal's, in the limit of zero pressure. The minimum conductivity is Cahill's estimate of what vibrations alone would carry in the same solid fully disordered, at high temperature, and isn't the crystal's.", "An elastically stable crystal can still have unstable vibrations.", "The values leave out spin–orbit coupling.", "The remaining notes are on the crystal's structure and ground state.", "The gap in r²SCAN is typically 20 to 30% too narrow, by our tests.", "With spin–orbit coupling a gap in r²SCAN is usually too narrow, so it needn't be nearer the real one than the gap without."], "caution": "The crystal's structure or ground state is in some doubt; see the notes after the results.", "values": {"bulk_modulus_GPa": 16.7, "shear_modulus_GPa": 7.5, "young_modulus_GPa": 19.5, "poisson_ratio": 0.31, "elastically_stable": true, "elastic_constants_GPa": {"C11": 21.4, "C12": 5.3, "C13": 15.9, "C22": 44.9, "C23": 8.6, "C33": 29.4, "C44": 7.7, "C55": 6.3, "C66": 5.5}, "density_g_per_cm3": 2.74, "hydrostatic_bulk_modulus_GPa": 16.2, "bulk_modulus_bounds_GPa": [16.2, 17.3], "shear_modulus_bounds_GPa": [6.6, 8.3], "universal_anisotropy_index": 1.3, "bulk_over_shear_modulus": 2.24, "young_moduli_along_x_y_z_GPa": [12.8, 42.4, 17.1], "linear_compressibilities_along_x_y_z_per_TPa": [35.1, 16.2, 10.3], "longitudinal_sound_speed_km_per_s": 3.12, "transverse_sound_speed_km_per_s": 1.65, "mean_sound_speed_km_per_s": 1.85, "debye_temperature_K": 205, "minimum_lattice_thermal_conductivity_W_per_m_K": 0.5}, "structure": {"cell": {"a": 10.335, "b": 5.556, "c": 6.664}, "sites": [["Li", "8d", 0.1095, 0.0004, 0.061], ["O", "4c", 0.4804, 0.25, 0.4177], ["H", "4c", 0.4499, 0.25, 0.2804], ["I", "4c", 0.3258, 0.25, 0.9154]], "relaxed_in": "r²SCAN", "starting_structure": "a calculated one from the Materials Project"}, "ground_state": {"method": "r²SCAN", "program": "dft", "energy_above_hull_meV_per_atom": 0, "magnetic_order": "none"}, "notes_on_the_results": {"notes": ["The remaining notes are on the crystal's structure and ground state.", "The competing phase LiI in space group P6_3mc has its ions in tetrahedra, and isn't the usual form, which is rock salt."]}, "run_times": {"this_property": ["r²SCAN relaxation in a fixed cell for the elastic constants, 7 runs (20 atoms, 48 k-points): from 12 s to 17 s (both of those: 4 steps) on 16 vCPUs (AMD EPYC), summing to 97 s."]}}